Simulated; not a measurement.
{"formula": "Sc5TeSe5", "space_group": "C2/m", "property": "orbital make-up of the electronic states", "method": {"name": "r²SCAN, with Löwdin's projections of the states", "program": "our DFT code", "known_error": "In our tests on 61 crystals, our DFT code and VASP agreed within 0.05 eV on a centre and 1 point on a share nine times in ten, but another choice of orbitals often changes a share by 10 to 60% of itself, and typically moves a centre by 0.1 eV, or by 0.3 for an early metal's d and 0.7 for a metal's p."}, "notes": ["Our DFT code projects the states on free atoms' orbitals, made orthogonal by Löwdin's method, and our own script averages over energy, so counts and shares are approximate.", "A shell's centre is the mean energy of the middle 80% of its filled states, over all its element's atoms, and its marks are the means around their 10% and 90% points. Its count includes its share of the bonds, so a formally empty shell has one too.", "Energies are from the Fermi level, and states are counted down to −17 eV. A shell may have gaps between its marks, so its centre is a mean and needn't be a level. Weight in a distant band can pull a mark far out, and the centre too.", "Densities of states are of both spins, and are converged to about 5%, except beside narrow peaks and in dips. Those at the Fermi level are averaged over about 0.1 eV, so beside a steep edge they take in its tail.", "The rest of the states lies in shells that aren't named, such as most elements' outer s, or in no orbital, as between the atoms. Most metals' empty p shells aren't projected on, so their neighbours' counts and shares take in part of that weight.", "The d shell of Sc is wide enough to take in part of the neighbours' states, so its weight in the filled states and at the Fermi level can be too high.", "These states are calculated without spin–orbit coupling, which would split Se 4p and Te 5p."], "values": {"filled_shells": {"Sc 3d": {"electrons_per_atom": 1.8, "centre_eV": -3.41, "lower_mark_eV": null, "upper_mark_eV": -0.2}, "Te 5s": {"electrons_per_atom": 1.7, "centre_eV": -13.1, "lower_mark_eV": -13.2, "upper_mark_eV": -12.4}, "Te 5p": {"electrons_per_atom": 4.6, "centre_eV": -4.74, "lower_mark_eV": -6.2, "upper_mark_eV": -3.2}, "Se 4p": {"electrons_per_atom": 4.8, "centre_eV": -4.35, "lower_mark_eV": -5.9, "upper_mark_eV": -2.8}}, "states_at_the_fermi_level_per_eV_per_atom": 0.46, "mean_states_per_eV_per_atom_in_ranges_from_the_fermi_level": {"−1.5 to 0 eV": 0.18, "−0.3 to 0 eV": 0.41, "0 to 0.3 eV": 0.51, "0 to 1.5 eV": 1.21}, "shares_at_the_fermi_level_percent": {"Sc 3d": 87, "Se 4p": 6, "Te 5p": 1, "the rest": 5}, "states_at_the_fermi_level_per_eV_per_atom_of_its_element": {"Sc 3d": 0.89, "Te 5s": 0.004, "Te 5p": 0.075, "Se 4p": 0.057}}, "structure": {"cell": {"a": 12.274, "b": 5.544, "c": 7.8, "beta": 108.07}, "sites": [["Sc", "2a", 0, 0, 0], ["Sc", "4i", 0.3288, 0, 0.6474], ["Sc", "4i", 0.3326, 0, 0.1849], ["Te", "2b", 0, 0.5, 0], ["Se", "2d", 0, 0.5, 0.5], ["Se", "4i", 0.1613, 0, 0.3335], ["Se", "4i", 0.1724, 0, 0.8406]], "relaxed_in": "r²SCAN", "starting_structure": "a calculated one from the Alexandria database"}, "ground_state": {"method": "r²SCAN", "program": "our DFT code", "energy_above_hull_meV_per_atom": 70, "magnetic_order": "none"}, "notes_on_the_results": {"notes": ["Part of Sc 3d lies far down, among the s bands, which pull its lower mark down to −8.8 eV, so that isn't given as a value.", "Within 1.5 eV of the Fermi level the density of states, per eV and atom and averaged over about 0.1 eV, is highest (2.40) at the upper end of that range. Unaveraged, it is under 0.002, as in a gap or a very light band, from about −1.97 to −1.22 eV."]}, "run_times": {"this_property": ["Our DFT code, r²SCAN single point with density of states (11 atoms, 245 k-points, 1,521-point k-mesh for the density of states): 50 s on 16 vCPUs (AMD EPYC)."]}}